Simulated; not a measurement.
{"formula": "Ba3Ag4In4", "space_group": "C2/m", "property": "electric field gradients and quadrupole couplings", "method": {"name": "r²SCAN", "program": "dft", "known_error": "In our tests on 74 crystals, 83 quadrupole couplings of various elements lay typically 10% from the measured ones, and within 25% four times in five, though small ones can be far off."}, "notes": ["The gradients are for atoms at rest. Vzz is the tensor's principal value of largest size. A coupling is the size of eQVzz/h, for the isotope's tabulated quadrupole moment Q (Stone, IAEA, INDC(NDS)-0833, 2021). A site's number counts its element's sites in the structure's order.", "Spin–orbit coupling is left out, which can move the gradients at and beside In. In our tests it moved some heavy elements' by next to nothing, and Bi's in Bi₂Se₃ by over half."], "caution": "Some of these results are doubtful; see the notes after them.", "structure": {"cell": {"a": 28.313, "b": 4.659, "c": 5.089, "beta": 96.78}, "sites": [["Ba", "2a", 0, 0, 0], ["Ba", "4i", 0.1502, 0, 0.6222], ["Ag", "4i", 0.2521, 0, 0.3323], ["Ag", "4i", 0.3993, 0, 0.93], ["In", "4i", 0.2953, 0, 0.8667], ["In", "4i", 0.4477, 0, 0.4652]], "relaxed_in": "r²SCAN", "starting_structure": "a calculated one from the Alexandria database"}, "values": {"sites": {"Ba1": {"Vzz_1e21_V_per_m2": 3.62, "asymmetry": 0.31, "isotope": "137Ba", "quadrupole_coupling_size_MHz": 20.6, "highest_NQR_line_MHz": 10.5}, "Ba2": {"Vzz_1e21_V_per_m2": 5.53, "asymmetry": 0.08, "isotope": "137Ba", "quadrupole_coupling_size_MHz": 31.6, "highest_NQR_line_MHz": 15.8}, "Ag1": {"Vzz_1e21_V_per_m2": 9.0, "asymmetry": 0.03}, "Ag2": {"Vzz_1e21_V_per_m2": 13.6, "asymmetry": 0.37}, "In1": {"Vzz_1e21_V_per_m2": -7.38, "asymmetry": 0.09, "Vzz_axis": "towards a neighbouring Ag", "isotope": "115In", "quadrupole_coupling_size_MHz": 138, "highest_NQR_line_MHz": 23.0}, "In2": {"Vzz_1e21_V_per_m2": 14.4, "asymmetry": 0.1, "Vzz_axis": "along b", "isotope": "115In", "quadrupole_coupling_size_MHz": 269, "highest_NQR_line_MHz": 44.8}}}, "ground_state": {"method": "r²SCAN", "program": "dft", "energy_above_hull_meV_per_atom": 55, "magnetic_order": "none"}, "notes_on_the_results": {"notes": ["At In1, a coarser mesh of k-points changes the gradient by 6%.", "By Löwdin's projections, In1's p orbital along the axis of Vzz holds 0.88 electrons, and the two across it 0.75 each on average; In2's p orbital along the axis of Vzz holds 0.67 electrons, and the two across it 0.83 each on average. These counts move charge from anions to cations, so they compare only between sites with like neighbours, and to about 0.03 electron. In our tests an imbalance of under 0.2 electron followed the gradient poorly.", "At Ba1, Ba2, Ag1 and Ag2, a coarser mesh of k-points may change the gradient by up to a quarter, or by 0.04 × 10²¹ V/m² where it is small.", "The remaining notes are on the crystal's structure and ground state.", "The crystal's relaxation began in space group P-1 with 11 atoms in the primitive cell, and ended within 0.03 Å of the higher symmetry of space group C2/m."]}, "run_times": {"this_property": ["r²SCAN single point with electric field gradients, 2 runs (11 atoms): 15 s (270 k-points) and 36 s (616 k-points) on 16 vCPUs (AMD EPYC).", "r²SCAN single point (11 atoms, 270 k-points): 24 s on 16 vCPUs (AMD EPYC).", "Together these used 20 vCPU-minutes."]}}